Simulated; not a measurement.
{"formula": "V4InAlN2", "space_group": "P-6m2", "property": "relaxed structure and formation energy", "method": {"name": "r²SCAN", "program": "dft", "known_error": "On magnetic metals in our tests, it missed measured formation enthalpies by 0.08 eV per atom and volumes by 2% on average. Its competing phases and elements may have used any of our builds. Put on one zero, their energies agreed within 0.13 meV per atom in nine of ten, but about one magnetic run in fifty ended in another state."}, "notes": ["A learned potential took the relaxation's first steps, and DFT finished it. No distortion of lower symmetry was looked for, except any that an order of spins or orbitals brings, so the crystal may be unstable against one.", "The hull is built from a list of measured and predicted phases of these elements, in the same method. Most of those were relaxed by a learned potential and then loosely by DFT, which in a few left the potential's cell as it was.", "In our tests the cohesive energies of 22 transition metals missed by 0.4 eV per atom on average, and a compound carries its elements' errors in proportion.", "The states at the Fermi level are averaged over about 0.1 eV.", "A label such as V1 counts that element's sites, in the structure's order.", "The formation energy is relative to bcc V, tetragonal In, fcc Al and N₂ molecules.", "Our list of phases has no other structure of this formula, so none was compared.", "r²SCAN can give a metal moments that are too large, or that the real one lacks, and can choose the wrong order."], "caution": "Some of these results are doubtful; see the notes after them.", "values": {"formation_energy_eV_per_atom": -0.787, "energy_above_hull_meV_per_atom": 95, "cohesive_energy_eV_per_atom": 5.07, "band_gap_eV": 0.0, "states_at_fermi_level_per_eV_per_atom": 0.53, "unenhanced_sommerfeld_coefficient_mJ_per_K2_per_mol_of_atoms": 1.24, "density_g_per_cm3": 6.22, "volume_Å3_per_atom": 12.46, "magnetic_order": "antiferromagnetic", "kind_of_order_is_decided_in_this_method": true, "net_moment_μB_per_formula_unit": 0.0, "dimensions_of_bonding": 3, "is_polar": false, "nearest_neighbours_Å": {"V–N": 2.01, "V–Al": 2.74, "V–In": 2.9}, "neighbours": {"V1": "3 N at 2.02 Å, 3 Al at 2.74 Å and 9 V (3 at 2.78 and 6 at 2.92 Å)", "V2": "3 N at 2.01 Å, 9 V (3 at 2.78 and 6 at 2.92 Å) and 3 In at 2.90 Å", "In": "6 V at 2.90 Å and 6 In at 2.92 Å [anticuboctahedron]", "Al": "6 V at 2.74 Å and 6 Al at 2.92 Å [anticuboctahedron]", "N": "6 V (3 at 2.01 and 3 at 2.02 Å) [NV₆ octahedron]"}, "lowest_mixture_of_other_formulas": [{"formula": "V2N", "space_group": "P-31m", "share_of_atoms": 0.495, "formation_energy_eV_per_atom": -1.094, "structure_is_from": "the Materials Project"}, {"formula": "V2In5", "space_group": "P4/mbm", "share_of_atoms": 0.175, "formation_energy_eV_per_atom": -0.106, "structure_is_by_analogy": true}, {"formula": "AlN", "space_group": "P6_3mc", "share_of_atoms": 0.17, "formation_energy_eV_per_atom": -1.631, "structure_is_from": "the Materials Project"}, {"formula": "V3Al", "space_group": "Fm-3m", "share_of_atoms": 0.16, "formation_energy_eV_per_atom": -0.278, "structure_is_from": "our own calculations"}], "energy_above_that_mixture_meV_per_atom": 95}, "structure": {"cell": {"a": 2.923, "c": 13.467}, "sites": [["V", "2g", 0, 0, 0.3397], ["V", "2h", "1/3", "2/3", 0.1753], ["In", "1a", 0, 0, 0], ["Al", "1d", "1/3", "2/3", 0.5], ["N", "2i", "2/3", "1/3", 0.257]], "relaxed_in": "r²SCAN", "before_relaxation": {"source": "a calculated one from the Open Quantum Materials Database", "space_group": "P-6m2", "cell": {"a": 2.943, "c": 13.209}, "sites": [["V", "2g", 0, 0, 0.3393], ["V", "2h", "1/3", "2/3", 0.1779], ["In", "1a", 0, 0, 0], ["Al", "1d", "1/3", "2/3", 0.5], ["N", "2i", "2/3", "1/3", 0.2577]]}}, "notes_on_the_results": {"notes": ["Through its 3 N, each V shares edges with 3 V, and corners with 9 V (V–N–V 93 to 180°). That count leaves out In and Al.", "In its magnetic order, a distortion strains the crystal by up to 0.3% and shifts atoms by up to 0.03 Å, which is averaged out in the structure that is given."]}, "run_times": {"relaxation_and_ground_state": ["The learned potential PET-OMat, first guess at the structure, which DFT may not use (8 atoms): 9 s on 4 vCPUs (AMD EPYC).", "r²SCAN single point (8 atoms, 128 k-points, spin-polarised): 2.0 min on 4 vCPUs (Intel Xeon).", "r²SCAN relaxation, 3 runs (spin-polarised): from 38 s (8 atoms, 507 k-points, 8 steps) to 50 s (16 atoms, 180 k-points, 7 steps) on 16 vCPUs (Intel Xeon), summing to 2.1 min.", "r²SCAN single point, 13 runs: from 7 s (8 atoms, 432 k-points, light settings) to 79 s (8 atoms, 1,200 k-points, spin-polarised) on 4 vCPUs (Intel Xeon), summing to 6.4 min.", "r²SCAN single point, 10 runs (16 atoms, spin-polarised): from 12 s (288 k-points, light settings) to 82 s (216 k-points, light settings) on 16 vCPUs, summing to 5.5 min.", "r²SCAN single point with band energies (16 atoms, 600 k-points, bands at 228 k-points, spin-polarised): 76 s on 16 vCPUs (Intel Xeon).", "Together these used 3.0 vCPU-hours."]}}